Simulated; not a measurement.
{"formula": "ZrCoSi", "space_group": "Pnma", "property": "magnetic ordering temperature, exchange couplings and magnons", "method": {"name": "r²SCAN linear response, with a classical Monte Carlo", "program": "The DFT code and UppASD 6.0.2"}, "notes": ["The spins are turned slightly, with all the electrons free to relax, and the energy is mapped on E = −Σ J e·e over pairs of unit vectors, so a positive J favours parallel spins.", "The model leaves out anisotropy, which can hold a collinear order against a small gain.", "The Curie–Weiss temperature is much rougher than an ordering temperature, and can have the wrong sign where couplings compete.", "A coupling's neighbours are the number of such pairs that an atom of its first site has, on average.", "The remaining notes are on the crystal's structure and ground state.", "r²SCAN can give a metal moments that are too large, or that the real one lacks, and can choose the wrong order."], "caution": "Some of these results are doubtful; see the notes after them.", "values": {"curie_temperature_K": null, "mean_field_temperature_K": null, "curie_weiss_temperature_K": 141, "model_keeps_the_order": false, "magnon_bandwidth_meV": null, "mean_spins_with_what_they_induce_μB": {"Co": 0.83}, "chief_couplings": [{"pair": "Co–Co", "distance_Å": 2.89, "neighbours": 2, "J_meV": 13.9}, {"pair": "Co–Co", "distance_Å": 3.9, "neighbours": 2, "J_meV": -5.6}, {"pair": "Co–Co", "distance_Å": 4.14, "neighbours": 2, "J_meV": 9.6}, {"pair": "Co–Co", "distance_Å": 4.23, "neighbours": 4, "J_meV": 2.7}, {"pair": "Co–Co", "distance_Å": 5.01, "neighbours": 2, "J_meV": 3.9}, {"pair": "Co–Co", "distance_Å": 5.69, "neighbours": 4, "J_meV": -4.5}]}, "structure": {"cell": {"a": 6.448, "b": 3.896, "c": 7.056}, "sites": [["Zr", "4c", 0.0013, 0.25, 0.1955], ["Co", "4c", 0.1495, 0.25, 0.5658], ["Si", "4c", 0.2854, 0.25, 0.8948]], "relaxed_in": "r²SCAN", "starting_structure": "a calculated one from the Materials Project"}, "ground_state": {"method": "r²SCAN", "program": "dft", "energy_above_hull_meV_per_atom": 0, "magnetic_order": "ferromagnetic", "kind_of_order_is_decided_in_this_method": false}, "notes_on_the_results": {"notes": ["In this calculation it is a metal.", "All of one atom's couplings add up to: Co +36.4 meV. The model fades them out between 12 and 24 Å, and each sum is of the faded ones, though the chief couplings are given whole.", "Cooled in UppASD, the model ends in a spiral with a period of about 8.5 Å, 14 meV per spin below this order. That gain is 43.5% of the cooled state's energy. In that state the Co–Co pairs at 2.89 Å that are parallel in this order have a mean cosine of +0.18, and the Co–Co pairs at 5.69 Å that are parallel in this order have a mean cosine of −0.87.", "In a classical Monte Carlo (UppASD) the cooled state orders at 154 K, against 248 K in mean field. Since that state isn't the collinear order that was calculated, neither of its temperatures is given as a value. Couplings from small turns may not hold so far from the calculated order, so they suggest only that turning some spins would lower it. Moments this small change their size as they turn, which the model leaves out, so the temperatures may be wrong by a factor of two or more.", "The response is on a k-mesh of 512 points, with a smearing of 0.1 eV.", "A metal's distant couplings converge slowly. In our test on 142 metals of up to 16 atoms, by the force theorem, a k-mesh 1.5 times as fine, with the couplings faded out by 36 Å, changed the mean-field temperature by a median 1%. It changed those stiffnesses and magnon speeds that we would give as values by a median 3%, and one in ten by over 14%, and it reversed the order's stability against small turns in 9 of the metals.", "The remaining notes are on the crystal's structure and ground state.", "The magnetic order is undecided, since the lowest states are too close to rank with confidence."]}, "run_times": {"this_property": ["r²SCAN single point (12 atoms, 90 k-points, spin-polarised, light settings): 22 s on 4 vCPUs (AMD EPYC).", "r²SCAN single point with exchange couplings (12 atoms, 512 k-points, spin-polarised): 7.0 min on 16 vCPUs (Intel Xeon).", "UppASD, classical Heisenberg Monte Carlo temperature scan with the model's ground state (4 spins and 2,592 couplings per cell, supercells of some thousands of spins): 5.0 min on 4 vCPUs (AMD EPYC).", "Together these used 2.2 vCPU-hours."]}}